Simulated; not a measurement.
{"formula": "C6H5AgN2O2S", "space_group": "P2_1/c", "property": "band gap", "method": {"name": "HSE06, without phonons or spin–orbit coupling, but for the values that name the coupling", "program": "dft", "known_error": "In our tests on 80 compounds of Cu or Ag, HSE06 missed the measured gap by 0.35 eV on average, and was usually too narrow."}, "notes": ["HSE06's band edges were sought on its k-mesh, at points where the ground state's bands lie at or near their edges, and where its own levels pointed to a narrower gap. So a place that symmetry doesn't fix is usually taken from those bands, and is only rough.", "Coordinates of k are in the reciprocal axes of the conventional cell."], "values": {"band_gap_eV": 3.53, "gap_type": "indirect", "valence_top_at": "zone-boundary point k = (0.5, 0.5, −0.5)", "conduction_bottom_at": "zone-boundary point k = (0.5, 0, 0)", "least_direct_gap_eV": 3.59, "least_direct_gap_at": "near k = (0.29, 0, 0.37)", "band_gap_with_spin_orbit_eV": 3.52}, "structure": {"cell": {"a": 9.902, "b": 10.661, "c": 6.661, "beta": 100.28}, "sites": [["Ag", "4e", 0.0751, 0.0283, 0.3332], ["C", "4e", 0.1629, 0.7484, 0.9163], ["C", "4e", 0.2274, 0.2447, 0.8553], ["C", "4e", 0.2382, 0.6433, 0.3917], ["C", "4e", 0.2788, 0.1108, 0.844], ["C", "4e", 0.3474, 0.6298, 0.8674], ["C", "4e", 0.4207, 0.7386, 0.8482], ["O", "4e", 0.1075, 0.2393, 0.3936], ["O", "4e", 0.3075, 0.1704, 0.3243], ["N", "4e", 0.2179, 0.6358, 0.9017], ["N", "4e", 0.3666, 0.6472, 0.3593], ["H", "4e", 0.0585, 0.7468, 0.4442], ["H", "4e", 0.2992, 0.0916, 0.6909], ["H", "4e", 0.3734, 0.0969, 0.9541], ["H", "4e", 0.3893, 0.5369, 0.8529], ["H", "4e", 0.4751, 0.2359, 0.6807], ["S", "4e", 0.1529, 0.001, 0.9033]], "relaxed_in": "r²SCAN+rVV10", "starting_structure": "a measured one from the Crystallography Open Database"}, "ground_state": {"method": "r²SCAN+rVV10", "program": "dft", "energy_above_hull_meV_per_atom": 277, "band_gap_eV": 2.55, "magnetic_order": "none"}, "notes_on_the_results": {"notes": ["The gap with spin–orbit coupling is HSE06's, less the 0.01 eV that the coupling takes from the gap in r²SCAN on this structure.", "The remaining notes are on the crystal's structure and ground state.", "Its volume ends 6% smaller than in the measured structure from which it began. The calculation leaves out thermal and zero-point expansion."]}, "run_times": {"this_property": ["HSE06 single point with band energies (68 atoms, 20 k-points, bands at 8 k-points): 51 s on 32 vCPUs (AMD EPYC).", "r²SCAN single point, 2 runs (68 atoms): 9 s (20 k-points) and 17 s (60 k-points) on 16 vCPUs (AMD EPYC).", "r²SCAN single point with band energies, 3 runs (68 atoms, 20 k-points): from 15 s (bands at 10 k-points) to 33 s (bands at 58 k-points) on 16 vCPUs (AMD EPYC), summing to 72 s.", "r²SCAN+SOC single point with band energies (68 atoms, 20 k-points, with a search for the band edges over many further k-points): 54 s on 16 vCPUs (AMD EPYC).", "Together these used 68 vCPU-minutes.", "Of these, the runs added for a study of the band edges with spin–orbit coupling (methods run: r²SCAN, r²SCAN+SOC) used 41 vCPU-minutes.", "A calculation may also rest on runs that weren't added for it."]}}